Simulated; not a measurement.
{"formula": "TiTaTe4", "space_group": "P2/m", "property": "relaxed structure and formation energy", "method": {"name": "r²SCAN+rVV10", "program": "dft", "known_error": "On layered crystals in our tests, it missed measured formation enthalpies by 0.08 eV per atom and volumes by 1.9% on average. Its competing phases and elements may have used any of our builds. Put on one zero, their energies agreed within 0.13 meV per atom in nine of ten, but about one magnetic run in fifty ended in another state."}, "notes": ["A learned potential took the relaxation's first steps, and DFT finished it. No distortion of lower symmetry was looked for, except any that an order of spins or orbitals brings, so the crystal may be unstable against one.", "The values with spin–orbit coupling rest on a further run, with no atom moved. All the others leave it out.", "The hull is built from a list of measured and predicted phases of these elements, in the same method. Most of those were relaxed by a learned potential and then loosely by DFT, which in a few left the potential's cell as it was.", "In our tests the cohesive energies of 22 transition metals missed by 0.4 eV per atom on average, and a compound carries its elements' errors in proportion.", "The states at the Fermi level are averaged over about 0.1 eV.", "A label such as Te1 counts that element's sites, in the structure's order.", "The formation energy is relative to ω-Ti (lower in r²SCAN+rVV10 than its usual form), bcc Ta and trigonal Te."], "caution": "Some of these results are doubtful; see the notes after them.", "values": {"formation_energy_eV_per_atom": -0.613, "energy_above_hull_meV_per_atom": 16, "cohesive_energy_eV_per_atom": 4.49, "band_gap_eV": 0.0, "states_at_fermi_level_per_eV_per_atom": 0.54, "unenhanced_sommerfeld_coefficient_mJ_per_K2_per_mol_of_atoms": 1.26, "density_g_per_cm3": 7.46, "volume_Å3_per_atom": 27.41, "magnetic_order": "none", "formation_energy_with_spin_orbit_eV_per_atom": -0.609, "band_gap_with_spin_orbit_eV": 0.0, "states_at_fermi_level_with_spin_orbit_per_eV_per_atom": 0.56, "dimensions_of_bonding": 2, "is_polar": false, "nearest_neighbours_Å": {"Ti–Te": 2.77, "Ta–Te": 2.78}, "neighbours": {"Ti": "6 Te at 2.77 Å [TiTe₆ octahedron, angles 84 to 96°]", "Ta": "6 Te (2 at 2.78 and 4 at 2.79 Å) [TaTe₆ octahedron, angles 84 to 96°]", "Te1": "1 Ti at 2.77 Å and 2 Ta at 2.79 Å", "Te2": "2 Ti at 2.77 Å and 1 Ta at 2.78 Å"}, "shortest_distances_of_other_pairs_Å": {"Ti–Ti": 3.74, "Ta–Ta": 3.74, "Ti–Ta": 3.75}, "lowest_mixture_of_other_formulas": [{"formula": "TaTe2", "space_group": "C2/m", "share_of_atoms": 0.5, "formation_energy_eV_per_atom": -0.428, "structure_is_from": "the Materials Project"}, {"formula": "TiTe2", "space_group": "P-3m1", "share_of_atoms": 0.5, "formation_energy_eV_per_atom": -0.83, "structure_is_from": "the Materials Project"}], "energy_above_that_mixture_meV_per_atom": 16}, "structure": {"cell": {"a": 6.492, "b": 3.742, "c": 6.769, "beta": 89.92}, "sites": [["Ti", "1a", 0, 0, 0], ["Ta", "1e", 0.5, 0.5, 0], ["Te", "2m", 0.331, 0, 0.7404], ["Te", "2n", 0.1643, 0.5, 0.256]], "relaxed_in": "r²SCAN+rVV10", "before_relaxation": {"source": "a calculated one from the Alexandria database", "space_group": "P2/m", "cell": {"a": 6.471, "b": 3.735, "c": 7.075, "beta": 90.15}, "sites": [["Ti", "1a", 0, 0, 0], ["Ta", "1e", 0.5, 0.5, 0], ["Te", "2m", 0.3299, 0, 0.747], ["Te", "2n", 0.1646, 0.5, 0.2497]]}}, "notes_on_the_results": {"notes": ["Through its 6 Te, Ti shares edges with 2 Ti and 4 Ta. Through its 6 Te, Ta shares edges with 4 Ti and 2 Ta.", "The strongest bonds, judged by their lengths, form layers, and the shortest contact between those is Te–Te at 3.92 Å.", "Another structure of this formula, one from the Materials Project in space group P-3m1, lies 3 meV per atom above the crystal, which counts as a tie, and has nearly the same volume.", "No lower state came from starting with parallel or opposed spins. The first, coarse run had moments, which died in the relaxation."]}, "run_times": {"relaxation_and_ground_state": ["The learned potential PET-MAD, first guess at the structure, which DFT may not use (6 atoms): 13 s on 4 vCPUs (AMD EPYC).", "r²SCAN+rVV10 single point, 5 runs (6 atoms): from 10 s (192 k-points, light settings) to 20 s (192 k-points, spin-polarised, light settings) on 4 vCPUs (AMD EPYC), summing to 76 s.", "r²SCAN+rVV10 single point, 5 runs (12 atoms, 96 k-points, spin-polarised, light settings): 12 to 15 s each on 16 vCPUs (AMD EPYC), summing to 63 s.", "r²SCAN+rVV10 relaxation, 3 runs (6 atoms): from 18 s (528 k-points, 5 steps) to 25 s (216 k-points, spin-polarised, 9 steps) on 16 vCPUs (AMD EPYC), summing to 68 s.", "r²SCAN+rVV10 single point with band energies (6 atoms, 252 k-points, bands at 362 k-points): 9 s on 16 vCPUs (AMD EPYC).", "r²SCAN+rVV10 single point with density of states (6 atoms, 108 k-points, 864-point k-mesh for the density of states): 8 s on 16 vCPUs (AMD EPYC).", "r²SCAN+rVV10+SOC single point with density of states (6 atoms, 108 k-points, 864-point k-mesh for the density of states): 24 s on 16 vCPUs (AMD EPYC).", "Together these used 52 vCPU-minutes."]}}